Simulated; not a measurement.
{"formula": "Na6OCl4", "space_group": "R-3c", "property": "spin–orbit splittings at the band edges", "method": {"name": "r²SCAN with spin–orbit coupling", "program": "dft", "known_error": "In our tests on 11 semiconductors with no atom heavier than tellurium, r²SCAN's split-off energies were typically 5% under the measured ones (in Carrier and Wei, arXiv:cond-mat/0403409), while its gaps are usually too narrow, and its spin splittings have had only one test against measurement (Sakano et al., arXiv:1205.3005)."}, "notes": ["The bands, and so the gap, were made self-consistent with spin–orbit coupling, with no atom moved.", "The crystal has an inversion, which with time reversal keeps every level twofold, so no band's spins are split.", "The remaining notes are on the crystal's structure and ground state.", "The gap in r²SCAN is typically 20 to 30% too narrow, by our tests."], "structure": {"cell": {"a": 10.851, "c": 13.409}, "sites": [["Na", "36f", 0.0262, 0.1776, 0.4021], ["O", "6b", 0, 0, 0], ["Cl", "6a", 0, 0, 0.25], ["Cl", "18e", 0.3544, 0, 0.25]], "relaxed_in": "r²SCAN", "starting_structure": "a calculated one from the Alexandria database"}, "values": {"r²SCAN_gap_without_the_coupling_eV": 2.51, "r²SCAN_gap_with_the_coupling_eV": 2.51, "valence_top_at": "Γ", "conduction_bottom_at": "Γ", "valence_spin_splitting_meV": 0, "valence_spin_splitting_coefficient_α_eV_Å": 0, "conduction_spin_splitting_meV": 0, "conduction_spin_splitting_coefficient_α_eV_Å": 0}, "ground_state": {"method": "r²SCAN", "program": "dft", "energy_above_hull_meV_per_atom": 44, "magnetic_order": "none"}, "notes_on_the_results": {"notes": ["Without the coupling, neither edge is a threefold level that lies clear of the other bands, so no split-off energy is given."]}, "run_times": {"this_property": ["r²SCAN+SOC single point with band energies (22 atoms, 3×3×3 k-mesh, with a search for the band edges over many further k-points): 20 s on 16 vCPUs (Intel Xeon)."]}}